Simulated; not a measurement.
{"formula": "MgZn7Se8", "space_group": "F-43m", "property": "a dopant's or impurity's charge states, levels and formation energy", "of": {"defect": "La on Zn's site", "site": ["Zn", "4b", 0.5, 0.5, 0.5]}, "series": ["Guests on Zn's site in MgZn7Se8 (F-43m)", "La on Zn's site in different crystals"], "results": {"r²SCAN": {"method": {"name": "r²SCAN supercell at one k-point, searched from several starting structures in PBEsol, corrected for its size, and set against HSE06's band edges, with the energies of the states that are stable or nearly so from a larger supercell of 128 atoms", "program": "VASP 6.6.1 for the supercells and the alignment of the band edges, and our DFT code for the host's permittivities, gap in HSE06 and competing phases, with our own scripts for the search, the relaxations and the size correction", "known_error": "As it's run here, 16 levels of single donors were 0.12 eV from measured ones on average, or 39% of their mean depth. It gave no value for 4 more, which may be the harder ones. The tests of the method as it's run here weren't blind: the calculation, and our rules for which values count, were refined after results on those cases had been seen, though nothing was fitted to them. With earlier builds and no larger supercell, a blind test missed our pass mark on 20 donors, whose depths were 0.15 eV from measured ones on average (75% of the mean depth). Formation energies were checked only for 8 interstitial 3d metals in Si, and were 0.43 eV (16%) from measured ones on average, and mostly too low.", "formation_energies": "They are VASP's, all raised by 0.06 eV, which is our DFT code's difference from it on single points at a charge of +1, each with its own elements. That is because VASP's PAW files here are lighter."}, "values": {"host_band_gap_in_HSE06_eV": 2.5, "stable_charges": [1, 0], "transition_levels": [{"charges": "+1/0", "rests_on": "a hydrogen-like model with r²SCAN's band mass", "above_valence_band_eV": 2.47, "below_conduction_band_eV": 0.02, "kind": "shallow donor"}], "formation_energy_with_fermi_level_at_valence_band_top_eV": {"+1": 0.17, "0": 2.64, "-1": 5.82}, "formation_energy_with_fermi_level_in_mid_gap_eV": 1.42, "growth_for_these_energies": {"favours_the_defect": "most", "chemical_potentials_from_elements_at_0_K_eV": {"La": -3.31, "Zn": -0.01}, "in_equilibrium_with": ["the phases into which the crystal would decompose, in its place", "solid LaZn₁₃ from the Materials Project", "solid ZnSe from the Materials Project", "solid La₂Se₃ (structure by analogy)"]}}, "bader_charges": {"method": "Bader's partition of r²SCAN's density in our DFT code, on VASP's structures and spins, in units of e. They are usually much smaller than formal charges.", "by_the_cell's_charge": {"+1": {"guest": 1.84, "atom_that_it_replaces": 0.84, "nearest_neighbours": [{"element": "Se", "count": 4, "mean_charge": -0.95, "in_the_perfect_crystal": -0.84}]}}}, "second_code": {"method": "Our DFT code repeated the stable states in r²SCAN as single points on VASP's structures and spins, with its own PAW files and its own energies of the elements. It then searched each for a lower electronic state, with the spin free and the atoms held. The structures, the band edges, any change in a larger supercell and any hydrogen-like estimate are taken from the first calculation, so those aren't checked.", "formation_energy_from_the_elements_in_mid_gap": {"VASP_eV": -1.94, "dft_eV": -1.88, "difference_as_percent": 3.1}, "search_by_charge": {"+1": "It found no state more than 0.05 eV lower."}}}, "HSE06": {"method": {"name": "HSE06 supercell at one k-point, with the atoms relaxed from where r²SCAN left them after a search in PBEsol, and corrected for its size, with r²SCAN's changes of energy in a larger supercell of 128 atoms", "program": "Our DFT code, after the semilocal runs in VASP 6.6.1, with our own scripts for the search, the relaxations and the size correction", "known_error": "As it's run here, 19 levels of single donors were 0.10 eV from measured ones on average, or 32% of their mean depth. It gave no value for 1 more, which may be the harder ones. The tests of the method as it's run here weren't blind: the calculation, and our rules for which values count, were refined after results on those cases had been seen, though nothing was fitted to them. With an earlier build of VASP, no larger supercell and the atoms held, a blind test missed our pass mark on 20 donors, whose depths were 0.13 eV from measured ones on average (59% of the mean depth)."}, "values": {"host_band_gap_eV": 2.5, "stable_charges": [1, 0], "transition_levels": [{"charges": "+1/0", "rests_on": "a hydrogen-like model with r²SCAN's band mass", "above_valence_band_eV": 2.47, "below_conduction_band_eV": 0.02, "kind": "shallow donor"}]}}, "DD-RSH-CAM": {"method": {"name": "DD-RSH-CAM supercell at one k-point, with the atoms relaxed from where r²SCAN left them after a search in PBEsol, and corrected for its size, with r²SCAN's changes of energy in a larger supercell of 128 atoms", "program": "Our DFT code, after the semilocal runs in VASP 6.6.1, with our own scripts for the search, the relaxations and the size correction", "known_error": "As it's run here, 20 levels of single donors were 0.15 eV from measured ones on average, or 50% of their mean depth, and mostly too deep. The tests of the method as it's run here weren't blind: the calculation, and our rules for which values count, were refined after results on those cases had been seen, though nothing was fitted to them. With an earlier build of VASP, no larger supercell and the atoms held, a blind test missed our pass mark on 17 donors, whose depths were 0.19 eV from measured ones on average (79% of the mean depth)."}, "values": {"host_band_gap_eV": 3.2, "stable_charges": [1, 0], "transition_levels": [{"charges": "+1/0", "rests_on": "a hydrogen-like model with r²SCAN's band mass", "above_valence_band_eV": 3.18, "below_conduction_band_eV": 0.02, "kind": "shallow donor"}]}}}, "agreement": "The functionals r²SCAN, HSE06 and DD-RSH-CAM agree that this defect can turn positive (a donor level), and that it is stable at a charge of +1 and 0. A level counts here however deep it is, and needn't dope the crystal. The one level that can be compared is (+1/0): r²SCAN, HSE06 and DD-RSH-CAM make it shallow by the same hydrogen-like model, and differ by under 1% of the gap. These results aren't independent: the hybrids start from r²SCAN's structures and spins, or from each other's, and try no other charge, and r²SCAN takes HSE06's band edges.", "formation_energy_from_the_elements_in_mid_gap": {"about": "The guest comes from its element at 0 K, and any atom that it replaces returns to its own, so no compound limits their chemical potentials. The Fermi level is in the middle of HSE06's gap, and each method has its own lowest charge there. The elements have r²SCAN's structures and magnetic orders in each method, but for weak moments and moves worth under 0.05 eV, and any change that r²SCAN found in a larger supercell is added in each. Unless it's noted otherwise, the r²SCAN and rev-vdW-DF2 values are VASP's, shifted by our DFT code's difference from it on single points in r²SCAN. The HSE06 value comes from the same code and supercells as its levels, with no dispersion forces. The rev-vdW-DF2 value comes from single points in VASP on r²SCAN's structures and spins, at each charge within 0.5 eV of the lowest in r²SCAN. HSE06's and rev-vdW-DF2's formation energies haven't been checked against measurements. HSE06's value rests on elemental La, and a hybrid is poorly suited to a metal with partly filled d bands.", "r²SCAN": {"program": "VASP, shifted towards our DFT code", "charge": 1, "energy_eV": -1.88}, "HSE06": {"program": "our DFT code", "charge": 1, "energy_eV": -1.69, "by_charge_with_fermi_level_at_valence_band_top_eV": {"+1": -2.94}}, "rev-vdW-DF2": {"program": "VASP, shifted towards our DFT code", "charge": 1, "energy_eV": -1.49}, "agreement": {"on_the_sign": "they agree", "spread_eV": 0.39, "spread_as_percent_of_the_mean_size": 23}}, "explaining_quantities": {"about": "These are for the first supercell, and the charges that came out stable, except those whose energy is only an estimate. Each functional relaxes from the last one's structure, and stops once it's predicted to gain under 8 meV more (16 in r²SCAN, after its first step), so distances may be a few hundredths of an Å off its own minimum, or still the last one's. One k-point can split bonds that should be equal, by as much as 6% for a soft centre in a narrow gap, and so a splitting of that size doesn't show a real distortion. A guest's move off its site may be false too. Orbitals are Kohn–Sham ones at the supercell's one k-point, which misses the band edges, and count from that functional's own valence-band top with no correction for the cell's charge, so they aren't transition levels. The nearest atoms needn't all be bonded.", "host_band_edges_on_r²SCAN's_structure_with_the_mean_potentials_aligned": {"r²SCAN": {"valence_band_top_eV": 0.0, "conduction_band_bottom_eV": 1.95}, "HSE06": {"valence_band_top_eV": -0.34, "conduction_band_bottom_eV": 2.16}}, "host_static_permittivity_in_r²SCAN_principal_values": [9.2, 9.2, 9.2], "r²SCAN": {"moments_and_shares": "within VASP's atomic spheres", "nearest_atoms_of_the_replaced_atom_Å": {"Se": [2.47, 2.47, 2.47, 2.47]}, "by_charge": {"+1": {"nearest_atoms_Å": {"Se": [2.82, 2.82, 2.83, 3.02]}, "guest_off_its_site_Å": 0.7, "largest_move_of_a_host_atom_Å": 0.5, "the_cell's_moment_μB": 0, "highest_filled_orbital": {"eV": -0.18, "percent_on_the_guest": 2}, "lowest_empty_orbital": {"eV": 2.73, "percent_on_the_guest": 26}}}}, "HSE06": {"moments_and_shares": "Hirshfeld's and Voronoi's, in our DFT code", "nearest_atoms_of_the_replaced_atom_Å": {"Se": [2.47, 2.47, 2.47, 2.47]}, "by_charge": {"+1": {"nearest_atoms_Å": {"Se": [2.8, 2.8, 2.8, 2.96]}, "guest_off_its_site_Å": 0.62, "largest_move_of_a_host_atom_Å": 0.47, "the_cell's_moment_μB": 0, "highest_filled_orbital": {"eV": -0.21, "percent_on_the_guest": 1}, "lowest_empty_orbital": {"eV": 3.34, "percent_on_the_guest": 2}}}}, "DD-RSH-CAM": {"moments_and_shares": "Hirshfeld's and Voronoi's, in our DFT code", "nearest_atoms_of_the_replaced_atom_Å": {"Se": [2.47, 2.47, 2.47, 2.47]}, "by_charge": {"+1": {"nearest_atoms_Å": {"Se": [2.79, 2.79, 2.8, 2.93]}, "guest_off_its_site_Å": 0.63, "largest_move_of_a_host_atom_Å": 0.46, "the_cell's_moment_μB": 0, "highest_filled_orbital": {"eV": -0.22, "percent_on_the_guest": 1}, "lowest_empty_orbital": {"eV": 4.02, "percent_on_the_guest": 2}}}}}, "structure": {"host": {"relaxed_in": "r²SCAN", "relaxed_by": "our DFT code", "cell": {"a": 11.404}, "sites": [["Mg", "4a", 0, 0, 0], ["Zn", "4b", 0.5, 0.5, 0.5], ["Zn", "24g", 0.0001, 0.25, 0.25], ["Se", "16e", 0.128, 0.128, 0.128], ["Se", "16e", 0.6251, 0.6251, 0.6251]], "starting_structure": "an ordered model of a disordered alloy, made by putting other elements into a structure from the Materials Project or the Crystallography Open Database and relaxing it with the learned potential PET-OMat"}, "defect_in_r²SCAN": {"supercell_vectors_Å": [[0.0, 11.404, 0.0], [-11.404, 0.0, 0.0], [0.0, 0.0, 11.404]], "the_16_nearest_atoms_from_the_guest_by_charge_Å": {"+1": [["Se", 1.27, -2.18, -1.27], ["Se", 1.27, 1.27, 2.18], ["Se", -2.18, 1.27, -1.27], ["Se", -1.75, -1.74, 1.75], ["Zn", 2.56, -0.49, -2.56], ["Zn", 2.56, 2.56, 0.49], ["Zn", -0.5, 2.56, -2.56], ["Se", 3.76, 1.02, -1.02], ["Se", 1.02, 1.02, -3.76], ["Se", 1.02, 3.77, -1.02], ["Zn", 2.55, -3.39, 0.46], ["Zn", -0.46, -3.39, -2.56], ["Zn", 2.55, -0.45, 3.39], ["Zn", -3.4, -0.45, -2.56], ["Zn", -0.46, 2.56, 3.39], ["Zn", -3.4, 2.56, 0.46]]}}}, "notes": {"on all the methods": ["Charges from +1 to −1 were calculated, in a supercell of 64 atoms whose images lie 11.4 Å apart. There, at one mean-value k-point, away from Γ, VASP relaxed 28 defect structures with PBEsol, and then, with r²SCAN, the best at each charge that the defect held. A relaxation stops, often at its first step in the second functional, once it is predicted to gain under 4 meV more in the first or 8 meV in the second (16 after its first step), and that gain is counted. One that runs out of steps may have up to 50 meV left. The size correction (after Kumagai and Oba) uses a static permittivity of 9.2. Of the structures in PBEsol, 4 began from random distortions on the reported site, at a charge of +1. Where PBEsol left other forms near the best there, the lowest few were relaxed in r²SCAN too. Last, two in PBEsol began from the best structure of a nearby charge. That stage found no clearly lower state that is counted. Since the first supercell's size can decide between close structures, one more of them, at a charge of +1, was relaxed in r²SCAN in a larger one too. No clearly lower state came of that. Each of two sites of Zn had its own search through the charges. The numbers here are for the site Zn1, on which the defect costs least in r²SCAN, to within 0.05 eV, at a charge of +1.", "The levels on the other site are only for information, and are from r²SCAN's energies in the first supercell, counted from HSE06's valence-band top. On Zn2 it costs 0.11 eV more in mid-gap, and has (+1/0) shallow, about 0.023 eV from the conduction-band bottom by a hydrogen-like model.", "Only the nearest neighbours are listed, so longer bonds may be left out.", "An element's sites are numbered in the order in which the structure lists them.", "Every value leaves out spin–orbit coupling, which in r²SCAN narrows the host's gap by 0.12 eV (6%).", "The host was relaxed with its symmetry kept. On a coarser k-mesh that both codes took, VASP's gap with the supercell's PAW files differs from our DFT code's in HSE06 by −0.019 eV (−0.7%), and in DD-RSH-CAM by −0.023 eV (−0.7%).", "DD-RSH-CAM's share of exact exchange comes from the electronic permittivity in r²SCAN, and wasn't made self-consistent. Fitted to the screening in the random-phase approximation on r²SCAN's bands, its inverse range is 1.22 Å⁻¹.", "The search can still miss a lower structure. In 91 settled defects of a random sample, twelve further random starting structures at each charge that they held lowered the least energy at some Fermi level by over 0.1 eV in 11, in r²SCAN's first supercell. The median of those falls was 0.4 eV (17% of the gap), and the largest 1.9 eV. Counting unstable charges too, 27 of 424 states fell by over 0.1 eV. This record's values include no such further random structures.", "To scale any error here, 0.1 eV is 4% of this crystal's gap in HSE06. The tests and other runs of ours that the methods' notes cite mostly used earlier builds of the programs."], "on r²SCAN": ["Aligned by the mean electrostatic potential, HSE06's valence-band top lies 0.34 eV below r²SCAN's, and its conduction-band bottom 0.20 eV above r²SCAN's, whose gap is 1.95 eV with the supercell's settings. Unless it is said below, a deep level stays put while those edges move, so its depth changes by that edge's shift.", "With r²SCAN, VASP also relaxed the states that are stable or nearly so in a larger supercell, of 128 atoms whose images lie 16.1 Å apart, and corrected them likewise. That changed their energies by 0.00 eV at +1. The results include those changes, while the structures are the first cell's. Any other charge takes the change of the nearest one that was repeated. Counting from the valence-band top, the first cell alone gave (+1/0) shallow, about 0.023 eV from the conduction-band bottom by a hydrogen-like model.", "The level (+1/0) is shallow: no deeper state of its electron was found by a search that began in PBEsol, and a hydrogen-like model with a calculated band mass of 0.14 free-electron masses binds it by roughly 0.023 eV. No negative state was found to be stable in the gap (though the crossing (+1/−1) lies only 0.33 eV inside the conduction band).", "At a charge of +1, it has 4 Se at 2.82 to 3.02 Å, where Zn had 4 Se at 2.47 Å, and lies 0.7 Å off the site.", "At a charge of −1 it or the atoms near it can rearrange, but the best such structure that was found misses being stable by 0.69 eV where it comes nearest: it has 4 Se at 2.82 to 2.94 Å and 2 Zn at 3.05 to 3.41 Å, where Zn had 4 Se at 2.47 Å, and lies 0.4 Å off the site, and one Zn atom has moved 1.3 Å towards the defect's site.", "These energies put the crystal 8 meV per atom above its competing phases of other formulas, which is within the functional's error, so it is taken as level with them, which narrows the chemical potentials' range or fixes them.", "Where La has a partly filled d or f shell, its levels are less sure, since r²SCAN misplaces such a shell. At a charge of −1 the extra electrons spread widely from each of the search's usual starting structures that settled in PBEsol, whose conduction band lies too low. So three distorted starting structures were relaxed again at a k-point where that band lies 0.82 eV higher. The lowest structure that kept those electrons localised was relaxed in r²SCAN at the usual k-point, and kept them there too.", "The supercell's shape and volume were held, and the strain around this La reaches its images, so the formation energies may be too high or too low.", "HSE06 often makes so wide a gap too narrow, by a few tenths of an eV or, in the widest, by over 2 eV, so levels may lie further from one edge or both than is given, and one just inside the true gap may be missed. The edges' error also passes into the formation energies of charged states, and of those with a shallow or localised carrier.", "The chemical potentials rest on energies at 0 K in r²SCAN, by our DFT code, of the elements, the host and any competing phases, each relaxed within its symmetry and searched for lower magnetic states in small cells. Those phases were picked from lists of known and predicted crystals by earlier calculations and learned potentials' estimates, so one may have been missed. Unmeasured cells that seem to be only the host with a little of the guest weren't counted.", "The potentials depend on a compound of which our lists have no measured structure. If it isn't really so stable, the defect would usually cost less."], "on HSE06": ["Our DFT code then relaxed the perfect cell and three of the defect's structures in HSE06, on the same lattice. The perfect cell's atoms hardly moved. The valence-band top and the gap of 2.50 eV are HSE06's by our DFT code for the crystal's own cell, whose atoms were relaxed likewise, but on a k-mesh and with its symmetry kept. That hardly changed the gap.", "At each structure's end our DFT code searched for a lower electronic state, with the net spin free. The atoms were held in that search, so it can miss a state that is lower only once they have moved. For the states that count it found none more than 0.03 eV lower.", "With r²SCAN, VASP also relaxed the states that are stable or nearly so in a larger supercell, of 128 atoms whose images lie 16.1 Å apart, and corrected them likewise. That changed their energies by 0.00 eV at +1. HSE06 wasn't run in that cell, and its energies at those charges are given the same changes. Any other charge takes the change of the nearest one that was repeated.", "As the Fermi level rises through the gap, the defect's charge goes from +1 to 0. (+1/0) is shallow: no deeper state of its electron was found, and a hydrogen-like model with a calculated band mass of 0.14 free-electron masses binds it by roughly 0.023 eV. No negative state was found to be stable in the gap (though the crossing (+1/−1) lies only 0.44 eV inside the conduction band).", "Counting from the valence-band top, the study from r²SCAN's energies, in the same gap, has (+1/0) shallow, about 0.023 eV from the conduction-band bottom by a hydrogen-like model.", "At a charge of +1, it has 4 Se at 2.80 to 2.96 Å, where Zn had 4 Se at 2.47 Å, and lies 0.6 Å off the site.", "In HSE06 some of the charge is in a band at a charge of 0, so that state is left out.", "The defect's own relaxation in HSE06 gained 0.03 eV at +1 and 0.02 eV at −1.", "Where La has a partly filled d or f shell, its levels are less sure, since its starting structures and spins come from semilocal functionals, and a hybrid too can misplace such a shell. At a charge of −1 the extra electrons spread widely from each of the search's usual starting structures that settled in PBEsol, whose conduction band lies too low. So three distorted starting structures were relaxed again at a k-point where that band lies 0.82 eV higher. The lowest structure that kept those electrons localised was relaxed in r²SCAN at the usual k-point, and kept them there too.", "These further numbers aren't settled. A state at a charge of 0 isn't counted, since some of the charge is in a band. If it is counted, then by HSE06's own states, at +1, 0 and −1, (+1/0) lies 0.57 eV inside the conduction band. The energy of so spread an electron depends on the cell. At its one k-point, the perfect crystal's lowest empty level lies 0.86 eV above the conduction-band bottom, and the electron gains up to 0.09 eV by exchange with itself.", "A shallow level's depth isn't the hybrid's own, since the model takes the mass and permittivity that the study in r²SCAN used. HSE06 often makes so wide a gap too narrow, by a few tenths of an eV or, in the widest, by over 2 eV, so levels may lie further from one edge or both than is given, and one just inside the true gap may be missed."], "on DD-RSH-CAM": ["Our DFT code then relaxed the perfect cell and three of the defect's structures in DD-RSH-CAM, on the same lattice. The perfect cell's atoms moved by up to 0.01 Å, which gained 0.02 eV, and the defect's structures were given the same moves beforehand. The valence-band top and the gap of 3.20 eV are DD-RSH-CAM's by our DFT code for the crystal's own cell, whose atoms were relaxed likewise, but on a k-mesh and with its symmetry kept. That hardly changed the gap. DD-RSH-CAM's share of exact exchange falls from 100% at short range to 16% at long range, which is the inverse of the crystal's electronic permittivity, and is half way between at 0.4 Å.", "At each structure's end our DFT code searched for a lower electronic state, with the net spin free. The atoms were held in that search, so it can miss a state that is lower only once they have moved. For the states that count it found none more than 0.03 eV lower.", "With r²SCAN, VASP also relaxed the states that are stable or nearly so in a larger supercell, of 128 atoms whose images lie 16.1 Å apart, and corrected them likewise. That changed their energies by 0.00 eV at +1. DD-RSH-CAM wasn't run in that cell, and its energies at those charges are given the same changes. Any other charge takes the change of the nearest one that was repeated.", "As the Fermi level rises through the gap, the defect's charge goes from +1 to 0. (+1/0) is shallow: no deeper state of its electron was found, and a hydrogen-like model with a calculated band mass of 0.14 free-electron masses binds it by roughly 0.023 eV. No negative state was found to be stable in the gap (though the crossing (+1/−1) lies only 0.18 eV inside the conduction band).", "Counting from the valence-band top, the study from r²SCAN's energies, in HSE06's gap of 2.5 eV, has (+1/0) shallow, about 0.023 eV from the conduction-band bottom by a hydrogen-like model.", "At a charge of +1, it has 4 Se at 2.79 to 2.93 Å, where Zn had 4 Se at 2.47 Å, and lies 0.6 Å off the site.", "At a charge of −1 it can rearrange, but the best such structure that was found misses being stable by 0.38 eV where it comes nearest: it has 4 Se at 2.80 to 2.94 Å and 2 Zn at 3.09 to 3.39 Å, where Zn had 4 Se at 2.47 Å, and lies 0.4 Å off the site, and one Zn atom has moved 1.3 Å towards the defect's site.", "In DD-RSH-CAM some of the charge is in a band at a charge of 0, so that state is left out.", "The defect's own relaxation in DD-RSH-CAM gained 0.03 eV at +1 and 0.05 eV at −1.", "Where La has a partly filled d or f shell, its levels are less sure, since its starting structures and spins come from semilocal functionals, and a hybrid too can misplace such a shell. At a charge of −1 the extra electrons spread widely from each of the search's usual starting structures that settled in PBEsol, whose conduction band lies too low. So three distorted starting structures were relaxed again at a k-point where that band lies 0.82 eV higher. The lowest structure that kept those electrons localised was relaxed in r²SCAN at the usual k-point, and kept them there too.", "These further numbers aren't settled. A state at a charge of 0 isn't counted, since some of the charge is in a band. If it is counted, then by DD-RSH-CAM's own states, at +1, 0 and −1, (+1/0) lies 0.38 eV inside the conduction band. The energy of so spread an electron depends on the cell. At its one k-point, the perfect crystal's lowest empty level lies 0.85 eV above the conduction-band bottom, and the electron gains up to 0.26 eV by exchange with itself.", "A shallow level's depth isn't the hybrid's own, since the model takes the mass and permittivity that the study in r²SCAN used."]}, "run_times": ["HSE06 single point, with a search for lower states, in our DFT code (64 atoms): 235 s on 8 vCPUs (AMD EPYC).", "HSE06 relaxation, with a search for lower states, in our DFT code, 4 runs (64 atoms): 91 to 1,238 s each on 8 vCPUs (AMD EPYC, Intel Xeon).", "HSE06 band edges of the host in our DFT code (16 atoms): 20 s on 16 vCPUs (AMD EPYC).", "HSE06 relaxation of the host's own cell in our DFT code (16 atoms): 105 s on 8 vCPUs (Intel Xeon).", "HSE06 band edges of the host in our DFT code (16 atoms): 64 s on 8 vCPUs (AMD EPYC).", "DD-RSH-CAM single point, with a search for lower states, in our DFT code (64 atoms): 280 s on 8 vCPUs (AMD EPYC).", "DD-RSH-CAM relaxation, with a search for lower states, in our DFT code, 4 runs (64 atoms): 210 to 2,053 s each on 8 vCPUs (AMD EPYC, Intel Xeon).", "DD-RSH-CAM band edges of the host in our DFT code (16 atoms): 48 s on 16 vCPUs (AMD EPYC).", "DD-RSH-CAM relaxation of the host's own cell in our DFT code (16 atoms): 224 s on 8 vCPUs (Intel Xeon).", "DD-RSH-CAM band edges of the host in our DFT code (16 atoms): 260 s on 8 vCPUs (Intel Xeon).", "HSE06 single point of a reference in our DFT code, 2 runs (2 to 4 atoms): 15 to 62 s each on 8 vCPUs (AMD EPYC).", "r²SCAN single point, with a search for lower states, in our DFT code, 2 runs (64 atoms): 57 to 92 s each on 8 vCPUs (AMD EPYC, Intel Xeon).", "r²SCAN single point of a reference in our DFT code, 2 runs (2 to 4 atoms): 4 to 6 s each on 8 vCPUs (AMD EPYC)."]}